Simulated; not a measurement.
{"film": "amorphous In–Ga–Zn oxide (In:Ga:Zn = 2:2:1)", "defect": "one added Cl", "series": "Added Cl atoms in amorphous In–Ga–Zn oxide (In:Ga:Zn = 2:2:1), from site to site", "method": "Plane-wave PAW DFT in our DFT code, at the one k-point (¼, ¼, ¼) and at the film's own fixed lattice. r²SCAN found the structures, with the middle of a smooth cutoff at 330 eV in the searches and then at 540 eV. HSE06, DD-PBE0 and HISS are single points at those structures, at 510 eV. DD-PBE0 has 1/ε∞ = 0.278 of exact exchange, by the film's calculated ε∞, and HISS is a double range-separated hybrid. An even number of electrons was relaxed without spin, and then tested for a lower magnetic state in r²SCAN, but not in the hybrids. \"HSE06, relaxed\" is no single point, but has each structure converged again in HSE06. At each charge DFT relaxed starting structures about the site. Where a first round of those gave a form of the wanted sort, with an even number of electrons, a learned potential proposed more. The lowest form of that sort was taken, which needn't be the lowest in the cell. Where hops were searched, it then settled, step by step, into any lower minimum that it reaches with its charge kept, either over less than 0.2 eV or, if that minimum is no hop away, by a way no higher than its lowest hop. The film wasn't annealed about it. Only the ion Cl⁻ was searched, between the film's atoms or in the place of an O that it pushes out. The first starts lay within about 3.5 Å of the chosen O, and were followed wherever they relaxed to. A formation energy has the Fermi level at the same method's conduction edge, counts Cl from ½Cl₂ at rest, and has Kumagai and Oba's correction for a charge's images. The edges are from a 2×2×2 mesh through Γ. Electrons that spread over more than a quarter of the atoms are the band's, and give no value. Atoms' charges and spins, lengths and harmonic wavenumbers are r²SCAN's, the last with all but the defect's own atoms held. A free energy adds the ideal gases, those atoms' modes and an O₂'s spin states, less the chosen O's three modes for each O of the film that those atoms include or replace, and no other change in the film's vibrations or edges. To see whether the glass itself had relaxed, each of r²SCAN's forms was undone and relaxed, which can miss a gain. A form one hop away wasn't, and may include one. It's the end of a hop that was recorded, and others may end lower. In, Ga and Zn count as bonded to O, F or N within 2.65, 2.35 and 2.5 Å, and to Cl within 0.35 more. Two anions are bonded within 2.1 Å, or 2.3 with Cl. A metal's count of O leaves out an added O₂. Its bond to O is broken or made if it passes that length by 0.15 Å on both sides. Coordinates are in Å from the middle of the defect's anions, or from the O that has most of a lone hole, as are a form's distances to the chosen site and to other forms. The film's change leaves out any atom that is added or taken out, with its bonds.", "film's_making": "The film is modelled by 8 cubic, periodic and stoichiometric cells of 168 atoms, with no surface and no hydrogen of their own. A learned potential cooled each from a melt, at 10 K/ps from 1,900 to 700 K, at no pressure. r²SCAN relaxed the cells to zero pressure, though a cube keeps a shear stress of about 1 GPa, and aged them: it put a vacancy (neutral, and +2) or a proton at each O, or a hydride beside each metal atom, relaxed, undid that and relaxed again, and kept any form that was over 0.04 eV lower with no O–O or metal–metal bond. A wider search can still find lower ones. A sputtered or ALD film isn't made so, and its structure may differ.", "known_errors": "At 30 sites of ten such defects in three compositions, r²SCAN's search was repeated with up to twice the starts and other random shakes. Of their 55 forms, 51 kept their energy within 0.05 eV. The other four differed by 0.3 to 0.5 eV (20 to 35% of r²SCAN's mean gap), two each way, so a search can miss a lower form. In cells four times as large, relaxed again in r²SCAN at the lower cutoff and with no new search, 55 formation energies moved by 0.13 eV, and 39 levels by 0.12 (root mean squares; both about 9% of that gap). Those of charged added O, of two holes and of two trapped electrons moved by up to 0.5. At the same structures, 16 r²SCAN levels differed in VASP by 0.04 eV, and 47 formation energies by 0.08 (root mean squares; 3 and 6% of that gap).", "lab_check": "No energy or level of this defect in an amorphous film was compared with a measurement, so those and their trends with composition are unchecked. In crystals, the enthalpies of making ZnCl₂, GaCl₃ and InCl₃ from their metals' oxides and Cl₂, with O₂ given off, were compared with measured ones, at 298 K and with r²SCAN's harmonic modes. HSE06's were 0.06 eV off for each Cl (a root mean square; 25% of these small enthalpies), within our bar of 0.2 eV, r²SCAN's 28%, DD-PBE0's 24% and HISS's 9%. HSE06's changes between metals were off by 12% of the measured changes, within our bar of 50%. None has dispersion, which would lower these open crystals, so errors may cancel there. HSE06's gap of amorphous InGaZnO₄ is 21% under measured ones, and DD-PBE0's and HISS's are 8 to 9% over.", "cell": {"atoms": "In28 Ga28 Zn14 O98", "side_Å": 12.82, "film's_density_g/cm³": 5.88}, "site": "cell 5, site 118, an O that was chosen at random, apart from its cell's others, though its defect then led to a lower form of the cell", "cell's_gap_eV": {"r²SCAN": 1.36, "HSE06": 2.49, "DD-PBE0": 3.47, "HISS": 3.43, "HSE06, relaxed": 2.56}, "calculated_static_permittivity_in_the_correction": 12.5, "charges": [{"charge": "−1", "starting_structures": "45", "it_is": "a chloride ion", "its_anions": [{"atom": "Cl", "its_metals_(and_how_many_O_each_has)": "Ga at 2.30 Å (5 O), In at 2.64 Å (5 O), In at 2.80 Å (5 O)", "Bader_charge_e": -0.67}], "from_the_chosen_site_Å": 4.98, "film's_change": {"furthest_move": "O by 0.72 Å", "move_over_0.5_Å": "2 O"}, "atoms_within_3.5_Å_xyz": "Cl 0.00 0.00 0.00; Ga -2.18 0.14 -0.73; In -0.43 2.58 -0.41; O 2.71 0.31 0.23; In 2.28 -0.77 -1.43; O -0.41 -2.25 1.90; O -1.66 1.54 -1.93; O -0.03 0.75 2.90; O -2.68 -1.33 0.37; O 1.09 -2.60 -1.07; O -2.30 1.92 0.63; O -1.83 -1.15 -2.21; In 2.01 1.12 2.12; O 0.98 2.70 1.25; Ga -0.62 -2.52 -1.86; O 1.05 -0.17 -3.05; Ga 0.11 -1.04 3.17; Zn 0.93 -3.10 0.87", "its_own_atoms'_wavenumbers_cm⁻¹": [309, 216, 195], "formation_energy_eV": {"r²SCAN": -0.99, "HSE06": -0.84, "DD-PBE0": -1.29, "HISS": -1.37, "HSE06, relaxed": -0.88}, "of_which_the_images'_correction_in_r²SCAN_eV": 0.11, "to_add_for_a_free_energy_eV": {"against": "1 bar of Cl₂", "100 °C": 0.36}}], "notes": ["Adding this defect and undoing it lowered the cell by 0.76 eV in r²SCAN, so the search began again from the lower cell, in which the chosen O may have moved, and all values are counted from that."], "note_on_the_runs": "A run of rough relaxations has up to four, with the time of all and the steps of the longest.", "run_times": ["rough r²SCAN relaxations of a search, in our DFT code, 31 runs (168 to 169 atoms): 83 to 2,143 s each on 4 vCPUs (AMD EPYC, Intel Xeon).", "relaxations with a learned potential, and not DFT, 2 runs (169 atoms): 6 to 8 s each on one shared H100.", "r²SCAN relaxation and single point, in our DFT code, 3 runs (168 to 169 atoms): 196 to 308 s each on 8 vCPUs (AMD EPYC, Intel Xeon).", "single points in HSE06, DD-PBE0, HISS, with the search for lower states, in our DFT code, 2 runs (168 to 169 atoms): 44 to 45 s each on one H100.", "HSE06 relaxation and single point, in our DFT code, 2 runs (168 to 169 atoms): 22 to 23 s each on one H100.", "r²SCAN force constants by finite differences, in our DFT code, 2 runs (168 to 169 atoms): 461 to 660 s each on 8 vCPUs (Intel Xeon).", "the molecule Cl₂ in each method, with its modes, in our DFT code (2 atoms): 482 s on 8 vCPUs (Intel Xeon).", "rough r²SCAN relaxations of a search, in our DFT code (168 atoms): 48 s on 8 vCPUs (AMD EPYC).", "single points in r²SCAN, HSE06, DD-PBE0, HISS, with the search for lower states, in our DFT code (168 atoms): 136 s on one H100.", "single points in HSE06, with the search for lower states, in our DFT code (168 atoms): 39 s on one H100."]}